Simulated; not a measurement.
{"material": "amorphous Al₀.₅Ga₀.₅O₁.₂₉N₀.₁₄ on Si", "family": "amorphous insulators on silicon, germanium and other cubic channels", "design": {"channel": "Si", "host": "Ga", "guest": "Al", "share": 0.5, "nitrogen": 0.1}, "what": "one periodic stack of amorphous Al₀.₅Ga₀.₅O₁.₂₉N₀.₁₄ and Si(001), with two interfaces", "formula": "Al29Ga29N10O88Si88", "method": "A stack is periodic, with two abrupt interfaces on Si(001), and has no native oxide, interlayer, hydrogen or fixed charge. The insulator has just enough extra anions to take the electrons of the faces' cut bonds. The insulator was melted and quenched between the faces by the learned potential PET-MAD, with every mass set to 25 u, under restraints that keep the channel whole, its back bonds free of anions, the anions apart and the film unpolarised. Then r²SCAN relaxed it for up to about eight steps at one k-point, with the channel's inner planes held, and lined up the two sides by the potentials at their atoms. The insulator's edges are medians over 6 cells of the glass alone, which PET-MAD quenched and r²SCAN relaxed. They are from PBE0 with 1/ε∞ of exact exchange, in one snapshot of PET-MAD's zero-point and 300 K vibrations. The channel's edges are HSE06's at r²SCAN's lattice, with the valence edge raised as spin–orbit coupling raises r²SCAN's. The code is our DFT code, but for the channel's lattice and spin–orbit shift and the glass's ε∞, which are VASP's.", "check_against_measurements": {"summary": "This method failed its check, against internal photoemission from one group on 12 channels and photoemission from seven groups on silicon. Between channels, a change in the insulator's conduction edge over the channel's valence edge was 0.68 eV off (root mean square), where 0.5 was allowed and predicting no change gives 0.70. A change of insulator was 0.69 eV off for electrons, against 0.64, and 0.87 for holes, against 0.92. Without silica, both were about twice as far off as predicting no change. Against internal photoemission, the conduction edges of insulators other than silica lay 0.5 eV too low on silicon, on average, and 0.5 eV too high on germanium. Barriers for holes were 0.7 eV too high on average, and Al₂O₃'s and HfO₂'s on silicon 0.9 to 2.3 eV too high. Nine of the alloy channels weren't compared, SiGe among them. The channel's gap, which the barrier for electrons subtracts, is unchecked, as are the density, the permittivity and the bonds.", "properties": {}}, "caveats": ["The potential feels no long-range field, and it sets where the ions near the interface end up, and so the interface's dipole. Melting eight pairs again in r²SCAN moved their mean barriers by up to 0.7 eV, and the standard errors leave that out.", "A stack has a gap if r²SCAN gives it over 0.3 eV at its one k-point. The others are averaged in, and the mean is unsound if they are the majority.", "By our own rule, a cell is partly crystallised if its cations' strongest Bragg peak is over half a perfect crystal's. Glassy ones have 0.15 to 0.4 of it, and some lie between.", "The hybrid's gaps of these glasses can miss those of real films by about 2 eV either way. Silica's is 9.9 eV against a measured 8.9 (Afanas'ev and Stesmans, 2000)."], "against_photoemission": "This very pair wasn't compared. In the check's Al₂O₃ on Si, the insulator's conduction edge over the channel's valence edge is 1.37 eV below the median of 4 series of measurements (whose values span 0.6 eV), and the barrier for holes is 1.87 eV above the median of 6 series of measurements (whose values span 1.0 eV). In the check's Al₂Hf₂O₇ on Si, the insulator's conduction edge over the channel's valence edge is 0.76 eV below one group's measured value, and the barrier for holes is 1.77 eV above one group's measured value. In the check's AlLaO₃ on Si, the insulator's conduction edge over the channel's valence edge is within 0.1 eV of one group's measured value, and the barrier for holes is 0.36 eV above what follows from that group's gap of the insulator. Nitrogen moves the valence edge, and this design may miss by another amount.", "this_stack": {"electron_barrier_ev": null, "hole_barrier_ev": null, "r2scan_gap_at_one_k_point_ev": 0.045}, "mean_of_all_stacks": {"electron_barrier_ev": null, "hole_barrier_ev": null, "percent_with_a_gap": 30.0}, "partly_crystallised": false, "strongest_bragg_peak_of_the_cations": 0.206, "mean_atom_of_the_channel_faces": {"bonds_to_insulator_anions": 2.0, "bonds_to_insulator_cations": 0.125, "bonds_along_the_face": 0.0, "share_with_under_four_bonds": 0.0}, "largest_force_left_ev_angstrom": 0.092, "quench_ps": 13.8, "structure_from_learned_potential": {"lattice_angstrom": [[10.88, 0.0, 0.0], [0.0, 10.88, 0.0], [0.0, 0.0, 32.639]], "sites_fractional": [["Si", 0.0156, 0.0382, 0.4134], ["Si", 0.2459, 0.2162, 0.4142], ["Si", 0.0287, 0.5038, 0.4169], ["Si", 0.2258, 0.7234, 0.4175], ["Si", 0.5111, 0.0129, 0.4175], ["Si", 0.716, 0.2206, 0.4267], ["Si", 0.5185, 0.5264, 0.4231], ["Si", 0.7405, 0.7194, 0.4236], ["Si", 0.138, 0.3688, 0.375], ["Si", 0.3781, 0.1112, 0.3705], ["Si", 0.1188, 0.8746, 0.3777], ["Si", 0.3798, 0.6274, 0.377], ["Si", 0.6247, 0.375, 0.3817], ["Si", 0.8634, 0.1367, 0.3758], ["Si", 0.6324, 0.8685, 0.3806], ["Si", 0.8748, 0.6124, 0.3783], ["Si", 0.9988, 0.2531, 0.334], ["Si", 0.2438, 0.992, 0.3326], ["Si", 0.9946, 0.7472, 0.3355], ["Si", 0.2562, 0.5013, 0.3339], ["Si", 0.5017, 0.2533, 0.3351], ["Si", 0.7497, 0.9978, 0.3353], ["Si", 0.5028, 0.7539, 0.3352], ["Si", 0.747, 0.4942, 0.3355], ["Si", 0.125, 0.125, 0.2917], ["Si", 0.375, 0.375, 0.2917], ["Si", 0.125, 0.625, 0.2917], ["Si", 0.375, 0.875, 0.2917], ["Si", 0.625, 0.125, 0.2917], ["Si", 0.875, 0.375, 0.2917], ["Si", 0.625, 0.625, 0.2917], ["Si", 0.875, 0.875, 0.2917], ["Si", 0.0, 0.0, 0.25], ["Si", 0.25, 0.25, 0.25], ["Si", 0.0, 0.5, 0.25], ["Si", 0.25, 0.75, 0.25], ["Si", 0.5, 0.0, 0.25], ["Si", 0.75, 0.25, 0.25], ["Si", 0.5, 0.5, 0.25], ["Si", 0.75, 0.75, 0.25], ["Si", 0.125, 0.375, 0.2083], ["Si", 0.375, 0.125, 0.2083], ["Si", 0.125, 0.875, 0.2083], ["Si", 0.375, 0.625, 0.2083], ["Si", 0.625, 0.375, 0.2083], ["Si", 0.875, 0.125, 0.2083], ["Si", 0.625, 0.875, 0.2083], ["Si", 0.875, 0.625, 0.2083], ["Si", 0.0, 0.25, 0.1667], ["Si", 0.25, 0.0, 0.1667], ["Si", 0.0, 0.75, 0.1667], ["Si", 0.25, 0.5, 0.1667], ["Si", 0.5, 0.25, 0.1667], ["Si", 0.75, 0.0, 0.1667], ["Si", 0.5, 0.75, 0.1667], ["Si", 0.75, 0.5, 0.1667], ["Si", 0.125, 0.125, 0.125], ["Si", 0.375, 0.375, 0.125], ["Si", 0.125, 0.625, 0.125], ["Si", 0.375, 0.875, 0.125], ["Si", 0.625, 0.125, 0.125], ["Si", 0.875, 0.375, 0.125], ["Si", 0.625, 0.625, 0.125], ["Si", 0.875, 0.875, 0.125], ["Si", 0.0071, 0.9971, 0.0866], ["Si", 0.2536, 0.2457, 0.0819], ["Si", 0.0037, 0.5024, 0.0819], ["Si", 0.2524, 0.7443, 0.0827], ["Si", 0.5001, 0.0015, 0.0815], ["Si", 0.7482, 0.2504, 0.0835], ["Si", 0.5069, 0.4969, 0.0821], ["Si", 0.7502, 0.7471, 0.082], ["Si", 0.1344, 0.3762, 0.0411], ["Si", 0.3766, 0.1243, 0.0361], ["Si", 0.1228, 0.8726, 0.0437], ["Si", 0.3854, 0.6241, 0.0405], ["Si", 0.6315, 0.3734, 0.0379], ["Si", 0.8859, 0.1249, 0.0485], ["Si", 0.6309, 0.8792, 0.0407], ["Si", 0.8786, 0.6266, 0.0387], ["Si", 0.9906, 0.258, 0.0044], ["Si", 0.2653, 0.965, 0.9993], ["Si", 0.9764, 0.7838, 0.9991], ["Si", 0.2845, 0.4773, 0.9996], ["Si", 0.4955, 0.2629, 0.9939], ["Si", 0.7828, 0.9954, 0.0044], ["Si", 0.4878, 0.7719, 0.9991], ["Si", 0.7887, 0.4708, 0.9969], ["O", 0.0045, 0.845, 0.5985], ["O", 0.4301, 0.9874, 0.4594], ["Al", 0.5862, 0.5333, 0.5531], ["O", 0.5605, 0.1333, 0.8738], ["O", 0.0995, 0.6662, 0.8356], ["Al", 0.5989, 0.7343, 0.9077], ["Ga", 0.8355, 0.4377, 0.5768], ["Al", 0.1374, 0.8264, 0.9252], ["O", 0.7345, 0.0978, 0.9737], ["O", 0.1053, 0.9391, 0.8042], ["Ga", 0.4437, 0.7603, 0.8252], ["Al", 0.8801, 0.2586, 0.8592], ["Al", 0.7787, 0.5807, 0.9043], ["Al", 0.4421, 0.1438, 0.4774], ["Al", 0.2079, 0.7599, 0.5108], ["O", 0.5869, 0.6648, 0.5818], ["N", 0.9963, 0.8771, 0.8928], ["Ga", 0.6992, 0.3548, 0.7839], ["O", 0.4737, 0.5687, 0.7368], ["O", 0.1128, 0.0673, 0.5709], ["Al", 0.8185, 0.1324, 0.7223], ["O", 0.3196, 0.0926, 0.522], ["Ga", 0.3494, 0.5407, 0.7778], ["O", 0.5485, 0.2176, 0.951], ["Ga", 0.1562, 0.1289, 0.9304], ["O", 0.3227, 0.3913, 0.7543], ["Ga", 0.7042, 0.4774, 0.6671], ["Al", 0.0975, 0.5837, 0.7253], ["N", 0.2085, 0.3478, 0.5271], ["O", 0.6286, 0.5912, 0.8809], ["Al", 0.3835, 0.9728, 0.5517], ["O", 0.8163, 0.376, 0.8247], ["O", 0.7309, 0.462, 0.739], ["N", 0.7833, 0.2449, 0.4732], ["Ga", 0.2372, 0.6116, 0.8682], ["O", 0.7789, 0.9904, 0.6236], ["Ga", 0.3724, 0.3841, 0.5025], ["Ga", 0.1647, 0.8401, 0.6958], ["Al", 0.6887, 0.9351, 0.6716], ["O", 0.5635, 0.8712, 0.6408], ["O", 0.3815, 0.6741, 0.6222], ["Ga", 0.9587, 0.736, 0.8591], ["N", 0.5854, 0.1385, 0.4368], ["Ga", 0.7938, 0.0603, 0.7982], ["O", 0.1012, 0.4345, 0.6987], ["O", 0.1874, 0.2069, 0.656], ["Ga", 0.1495, 0.4733, 0.5645], ["Ga", 0.1556, 0.7649, 0.7927], ["Al", 0.4794, 0.0113, 0.6256], ["O", 0.3101, 0.8396, 0.806], ["Ga", 0.253, 0.9896, 0.7778], ["O", 0.2063, 0.6265, 0.5437], ["Al", 0.178, 0.1721, 0.5308], ["O", 0.027, 0.3385, 0.8496], ["Al", 0.7187, 0.7979, 0.7977], ["O", 0.529, 0.8309, 0.8703], ["O", 0.1199, 0.6196, 0.4273], ["O", 0.8988, 0.1067, 0.8374], ["O", 0.7529, 0.1661, 0.5458], ["O", 0.268, 0.7626, 0.4627], ["O", 0.2493, 0.7482, 0.8988], ["O", 0.6218, 0.634, 0.6728], ["Al", 0.5463, 0.7126, 0.6306], ["O", 0.0016, 0.437, 0.46], ["O", 0.3138, 0.2422, 0.827], ["O", 0.82, 0.7706, 0.4631], ["O", 0.4416, 0.4814, 0.4625], ["O", 0.3238, 0.2465, 0.4567], ["O", 0.2614, 0.2503, 0.9137], ["O", 0.5367, 0.7251, 0.9552], ["Ga", 0.5876, 0.6954, 0.7297], ["Al", 0.6827, 0.1545, 0.9261], ["O", 0.0231, 0.195, 0.5094], ["Ga", 0.4631, 0.2543, 0.8547], ["Ga", 0.5147, 0.4975, 0.8539], ["O", 0.9679, 0.5335, 0.7782], ["O", 0.185, 0.6752, 0.683], ["Al", 0.9516, 0.4722, 0.8278], ["O", 0.67, 0.9537, 0.8106], ["Al", 0.1841, 0.2862, 0.8624], ["N", 0.8746, 0.8904, 0.9788], ["O", 0.9832, 0.4333, 0.549], ["O", 0.3394, 0.4485, 0.6684], ["O", 0.8336, 0.8574, 0.6817], ["O", 0.629, 0.6244, 0.4385], ["O", 0.9019, 0.5729, 0.8695], ["Ga", 0.3678, 0.662, 0.5642], ["O", 0.8621, 0.9939, 0.7512], ["O", 0.5878, 0.8671, 0.7192], ["O", 0.7586, 0.5169, 0.9512], ["N", 0.3858, 0.5968, 0.8325], ["O", 0.1992, 0.9729, 0.9508], ["O", 0.4137, 0.0578, 0.774], ["O", 0.6885, 0.0903, 0.6941], ["Al", 0.1991, 0.3669, 0.6613], ["O", 0.2239, 0.4463, 0.8777], ["N", 0.089, 0.9772, 0.6684], ["O", 0.7269, 0.99, 0.9041], ["O", 0.9435, 0.602, 0.7011], ["Al", 0.851, 0.5673, 0.744], ["N", 0.8401, 0.4623, 0.6328], ["O", 0.7747, 0.7173, 0.7505], ["O", 0.5356, 0.9883, 0.5695], ["O", 0.2489, 0.5162, 0.9535], ["Ga", 0.0312, 0.9992, 0.8514], ["O", 0.5757, 0.1474, 0.6242], ["Ga", 0.4533, 0.4131, 0.7101], ["O", 0.9402, 0.0067, 0.4564], ["O", 0.0657, 0.8393, 0.5127], ["O", 0.5857, 0.363, 0.6717], ["Al", 0.6739, 0.2829, 0.5154], ["O", 0.3293, 0.9969, 0.6051], ["O", 0.7885, 0.2492, 0.9011], ["Al", 0.3179, 0.4002, 0.9228], ["Al", 0.2695, 0.5863, 0.6481], ["Al", 0.8713, 0.1256, 0.5024], ["Al", 0.5614, 0.1921, 0.6786], ["O", 0.8843, 0.9734, 0.5281], ["Al", 0.8437, 0.8878, 0.9231], ["Ga", 0.6824, 0.0736, 0.5852], ["O", 0.062, 0.7362, 0.9616], ["Ga", 0.9324, 0.9238, 0.6399], ["Ga", 0.8967, 0.8358, 0.7331], ["O", 0.8596, 0.8006, 0.8204], ["O", 0.0562, 0.7863, 0.7405], ["Ga", 0.3497, 0.2252, 0.7652], ["Ga", 0.0988, 0.1317, 0.7024], ["O", 0.3754, 0.8684, 0.9896], ["N", 0.7003, 0.4251, 0.5447], ["O", 0.4473, 0.0614, 0.6779], ["O", 0.7647, 0.7469, 0.9108], ["O", 0.4302, 0.5118, 0.5448], ["O", 0.4575, 0.3863, 0.8922], ["Ga", 0.611, 0.9793, 0.8633], ["O", 0.5573, 0.3675, 0.817], ["O", 0.9467, 0.1956, 0.702], ["O", 0.1979, 0.1387, 0.749], ["O", 0.577, 0.7273, 0.7907], ["O", 0.1291, 0.1282, 0.4286], ["Ga", 0.4495, 0.9702, 0.7249], ["O", 0.2083, 0.6226, 0.7632], ["O", 0.2919, 0.8964, 0.7273], ["O", 0.3861, 0.3677, 0.9812], ["O", 0.0455, 0.184, 0.966], ["Ga", 0.9911, 0.5008, 0.6548], ["Al", 0.0193, 0.9345, 0.556], ["Ga", 0.1827, 0.0556, 0.6242], ["N", 0.1465, 0.4872, 0.6221], ["Al", 0.9208, 0.8723, 0.4853], ["O", 0.3351, 0.8196, 0.5416], ["O", 0.7491, 0.1984, 0.7674], ["O", 0.5081, 0.2648, 0.5099], ["Al", 0.037, 0.3572, 0.5031], ["O", 0.8899, 0.3617, 0.991], ["O", 0.4853, 0.2503, 0.7264], ["O", 0.1172, 0.1255, 0.8751]]}, "structure_after_r2scan": {"lattice_angstrom": [[10.88, 0.0, 0.0], [0.0, 10.88, 0.0], [0.0, 0.0, 32.639]], "sites_fractional": [["Si", 0.0116, 0.0424, 0.4125], ["Si", 0.2402, 0.2207, 0.4123], ["Si", 0.023, 0.5076, 0.4144], ["Si", 0.2188, 0.7277, 0.4169], ["Si", 0.5055, 0.0143, 0.4171], ["Si", 0.7093, 0.2253, 0.4249], ["Si", 0.5136, 0.5308, 0.4218], ["Si", 0.7358, 0.7227, 0.4213], ["Si", 0.1343, 0.3721, 0.3738], ["Si", 0.3747, 0.1127, 0.3701], ["Si", 0.1145, 0.8779, 0.3773], ["Si", 0.375, 0.6322, 0.377], ["Si", 0.6196, 0.3783, 0.3811], ["Si", 0.8592, 0.1398, 0.3753], ["Si", 0.6285, 0.8713, 0.3802], ["Si", 0.8705, 0.6151, 0.3768], ["Si", 0.9977, 0.2525, 0.3335], ["Si", 0.2426, 0.9924, 0.3322], ["Si", 0.994, 0.7476, 0.3349], ["Si", 0.2559, 0.5025, 0.3336], ["Si", 0.5003, 0.2531, 0.3346], ["Si", 0.7488, 0.9982, 0.335], ["Si", 0.5017, 0.754, 0.3349], ["Si", 0.7447, 0.4941, 0.3348], ["Si", 0.125, 0.125, 0.2917], ["Si", 0.375, 0.375, 0.2917], ["Si", 0.125, 0.625, 0.2917], ["Si", 0.375, 0.875, 0.2917], ["Si", 0.625, 0.125, 0.2917], ["Si", 0.875, 0.375, 0.2917], ["Si", 0.625, 0.625, 0.2917], ["Si", 0.875, 0.875, 0.2917], ["Si", 0.0, 0.0, 0.25], ["Si", 0.25, 0.25, 0.25], ["Si", 0.0, 0.5, 0.25], ["Si", 0.25, 0.75, 0.25], ["Si", 0.5, 0.0, 0.25], ["Si", 0.75, 0.25, 0.25], ["Si", 0.5, 0.5, 0.25], ["Si", 0.75, 0.75, 0.25], ["Si", 0.125, 0.375, 0.2083], ["Si", 0.375, 0.125, 0.2083], ["Si", 0.125, 0.875, 0.2083], ["Si", 0.375, 0.625, 0.2083], ["Si", 0.625, 0.375, 0.2083], ["Si", 0.875, 0.125, 0.2083], ["Si", 0.625, 0.875, 0.2083], ["Si", 0.875, 0.625, 0.2083], ["Si", 0.0, 0.25, 0.1667], ["Si", 0.25, 0.0, 0.1667], ["Si", 0.0, 0.75, 0.1667], ["Si", 0.25, 0.5, 0.1667], ["Si", 0.5, 0.25, 0.1667], ["Si", 0.75, 0.0, 0.1667], ["Si", 0.5, 0.75, 0.1667], ["Si", 0.75, 0.5, 0.1667], ["Si", 0.125, 0.125, 0.125], ["Si", 0.375, 0.375, 0.125], ["Si", 0.125, 0.625, 0.125], ["Si", 0.375, 0.875, 0.125], ["Si", 0.625, 0.125, 0.125], ["Si", 0.875, 0.375, 0.125], ["Si", 0.625, 0.625, 0.125], ["Si", 0.875, 0.875, 0.125], ["Si", 0.0074, 0.997, 0.0864], ["Si", 0.2532, 0.246, 0.0817], ["Si", 0.0033, 0.5022, 0.0818], ["Si", 0.2517, 0.7445, 0.0826], ["Si", 0.4986, 0.0009, 0.0813], ["Si", 0.7485, 0.2498, 0.0835], ["Si", 0.5068, 0.4961, 0.082], ["Si", 0.749, 0.7478, 0.0817], ["Si", 0.1335, 0.3763, 0.0405], ["Si", 0.3738, 0.1231, 0.0352], ["Si", 0.1198, 0.87, 0.0428], ["Si", 0.3844, 0.6232, 0.0403], ["Si", 0.6295, 0.371, 0.0373], ["Si", 0.8867, 0.1251, 0.0483], ["Si", 0.6287, 0.88, 0.0398], ["Si", 0.8762, 0.625, 0.0383], ["Si", 0.9886, 0.2598, 0.0041], ["Si", 0.2622, 0.9623, 0.9989], ["Si", 0.9731, 0.7803, 0.9985], ["Si", 0.2833, 0.4773, 0.9994], ["Si", 0.4925, 0.2609, 0.9933], ["Si", 0.7825, 0.9956, 0.0049], ["Si", 0.4841, 0.7716, 0.9991], ["Si", 0.7853, 0.4695, 0.9969], ["O", 0.9823, 0.8543, 0.5974], ["O", 0.4242, 0.9936, 0.4596], ["Al", 0.5635, 0.5418, 0.549], ["O", 0.5464, 0.1328, 0.8699], ["O", 0.0835, 0.6608, 0.8345], ["Al", 0.5902, 0.7334, 0.9072], ["Ga", 0.8207, 0.448, 0.5722], ["Al", 0.128, 0.8273, 0.9245], ["O", 0.7404, 0.0982, 0.9729], ["O", 0.09, 0.9391, 0.8033], ["Ga", 0.4268, 0.7622, 0.8253], ["Al", 0.875, 0.2608, 0.8572], ["Al", 0.7675, 0.5776, 0.904], ["Al", 0.4371, 0.1518, 0.4749], ["Al", 0.1919, 0.767, 0.5104], ["O", 0.5516, 0.6755, 0.5776], ["N", 0.9842, 0.877, 0.8915], ["Ga", 0.6857, 0.3569, 0.7853], ["O", 0.4533, 0.5766, 0.7344], ["O", 0.0948, 0.0758, 0.5704], ["Al", 0.7957, 0.1351, 0.7222], ["O", 0.3015, 0.1009, 0.5204], ["Ga", 0.3326, 0.5463, 0.7767], ["O", 0.5467, 0.2146, 0.9501], ["Ga", 0.1504, 0.1279, 0.9303], ["O", 0.3071, 0.3959, 0.754], ["Ga", 0.6799, 0.4867, 0.6585], ["Al", 0.0708, 0.5837, 0.7268], ["N", 0.194, 0.355, 0.5248], ["O", 0.6168, 0.5904, 0.8801], ["Al", 0.3669, 0.9818, 0.5493], ["O", 0.81, 0.3776, 0.8232], ["O", 0.7073, 0.4671, 0.7429], ["N", 0.7716, 0.251, 0.4723], ["Ga", 0.2235, 0.609, 0.868], ["O", 0.7593, 0.9996, 0.6226], ["Ga", 0.3588, 0.3885, 0.4999], ["Ga", 0.1416, 0.8418, 0.6951], ["Al", 0.6682, 0.9404, 0.67], ["O", 0.5452, 0.8792, 0.6377], ["O", 0.3581, 0.6815, 0.6221], ["Ga", 0.9436, 0.7347, 0.8594], ["N", 0.5793, 0.1417, 0.4352], ["Ga", 0.7758, 0.0626, 0.7982], ["O", 0.0798, 0.4381, 0.6977], ["O", 0.1659, 0.2113, 0.6555], ["Ga", 0.1352, 0.4798, 0.563], ["Ga", 0.1383, 0.7654, 0.7924], ["Al", 0.4617, 0.02, 0.6229], ["O", 0.2953, 0.8392, 0.8033], ["Ga", 0.2364, 0.9907, 0.7762], ["O", 0.1892, 0.6352, 0.544], ["Al", 0.1626, 0.1798, 0.5301], ["O", 0.0205, 0.3412, 0.8464], ["Al", 0.7032, 0.7958, 0.7978], ["O", 0.5159, 0.8289, 0.8702], ["O", 0.1148, 0.6217, 0.4258], ["O", 0.8901, 0.1094, 0.8345], ["O", 0.7414, 0.1802, 0.5462], ["O", 0.2561, 0.7661, 0.4629], ["O", 0.2363, 0.7509, 0.8955], ["O", 0.6005, 0.6398, 0.6685], ["Al", 0.5219, 0.7217, 0.6283], ["O", 0.9906, 0.4416, 0.4573], ["O", 0.2997, 0.2427, 0.8255], ["O", 0.8116, 0.777, 0.4612], ["O", 0.4416, 0.4878, 0.4629], ["O", 0.3193, 0.2556, 0.4544], ["O", 0.2546, 0.2482, 0.9122], ["O", 0.533, 0.7237, 0.955], ["Ga", 0.5697, 0.7007, 0.7288], ["Al", 0.6833, 0.1545, 0.927], ["O", 0.0095, 0.2027, 0.5086], ["Ga", 0.4493, 0.2547, 0.8536], ["Ga", 0.5004, 0.4989, 0.8531], ["O", 0.9551, 0.5361, 0.7743], ["O", 0.1577, 0.678, 0.6815], ["Al", 0.9446, 0.4766, 0.8255], ["O", 0.6595, 0.9501, 0.8119], ["Al", 0.1733, 0.2863, 0.862], ["N", 0.8695, 0.8869, 0.9787], ["O", 0.9692, 0.4432, 0.5457], ["O", 0.3189, 0.454, 0.6676], ["O", 0.8131, 0.8624, 0.6802], ["O", 0.6251, 0.6279, 0.4367], ["O", 0.8893, 0.5703, 0.8684], ["Ga", 0.3532, 0.6701, 0.5633], ["O", 0.8386, 0.9951, 0.7503], ["O", 0.5667, 0.8702, 0.7161], ["O", 0.7519, 0.5157, 0.951], ["N", 0.3712, 0.5978, 0.8314], ["O", 0.1932, 0.9711, 0.9498], ["O", 0.3955, 0.0609, 0.7712], ["O", 0.6673, 0.0951, 0.6931], ["Al", 0.1789, 0.3711, 0.6609], ["O", 0.2142, 0.4448, 0.8778], ["N", 0.0699, 0.9818, 0.6674], ["O", 0.7143, 0.9894, 0.9045], ["O", 0.9191, 0.6036, 0.6994], ["Al", 0.8284, 0.5687, 0.7428], ["N", 0.8235, 0.4713, 0.6283], ["O", 0.753, 0.72, 0.7485], ["O", 0.5185, 0.0007, 0.5673], ["O", 0.2463, 0.5171, 0.953], ["Ga", 0.0181, 0.0008, 0.8511], ["O", 0.5575, 0.157, 0.6227], ["Ga", 0.4351, 0.4193, 0.7089], ["O", 0.9341, 0.0137, 0.4553], ["O", 0.0503, 0.8474, 0.5125], ["O", 0.5694, 0.3698, 0.6707], ["Al", 0.6613, 0.2923, 0.5136], ["O", 0.3115, 0.0061, 0.6029], ["O", 0.782, 0.2466, 0.8984], ["Al", 0.3114, 0.3974, 0.9233], ["Al", 0.247, 0.5916, 0.6476], ["Al", 0.8582, 0.1344, 0.5015], ["Al", 0.5413, 0.1972, 0.677], ["O", 0.8677, 0.9823, 0.5264], ["Al", 0.8332, 0.887, 0.9237], ["Ga", 0.6656, 0.0851, 0.5838], ["O", 0.0537, 0.7333, 0.9594], ["Ga", 0.912, 0.9326, 0.6392], ["Ga", 0.8755, 0.8384, 0.7319], ["O", 0.8471, 0.7875, 0.8179], ["O", 0.0342, 0.7875, 0.7398], ["Ga", 0.3308, 0.2287, 0.764], ["Ga", 0.0782, 0.1348, 0.702], ["O", 0.3714, 0.8665, 0.9872], ["N", 0.6834, 0.4393, 0.5413], ["O", 0.4281, 0.0656, 0.6755], ["O", 0.7564, 0.7458, 0.9088], ["O", 0.4079, 0.5154, 0.5435], ["O", 0.447, 0.3861, 0.8911], ["Ga", 0.5965, 0.9786, 0.8643], ["O", 0.5422, 0.3689, 0.8164], ["O", 0.9253, 0.1956, 0.7018], ["O", 0.1797, 0.1412, 0.7479], ["O", 0.559, 0.7318, 0.7897], ["O", 0.1251, 0.1322, 0.4278], ["Ga", 0.4289, 0.9736, 0.7222], ["O", 0.1911, 0.6264, 0.7613], ["O", 0.2714, 0.9001, 0.725], ["O", 0.3824, 0.3655, 0.9793], ["O", 0.0388, 0.1858, 0.9646], ["Ga", 0.9722, 0.5071, 0.6534], ["Al", 0.0012, 0.9435, 0.5551], ["Ga", 0.1648, 0.0603, 0.6237], ["N", 0.1269, 0.4902, 0.6209], ["Al", 0.9083, 0.881, 0.4839], ["O", 0.3183, 0.8277, 0.5411], ["O", 0.7268, 0.1991, 0.7677], ["O", 0.4966, 0.2699, 0.5089], ["Al", 0.0248, 0.364, 0.5006], ["O", 0.8882, 0.3623, 0.9892], ["O", 0.4608, 0.2542, 0.723], ["O", 0.1043, 0.1268, 0.8748]]}, "definitions": "The barrier for holes is the channel's valence edge less the insulator's, and that for electrons is the insulator's conduction edge less the channel's. By our own rule, the glass's valence edge passes over one filled level for every 20 anions, which in oxides usually puts it 0.2 to 0.7 eV under the highest, and with nitrogen can put it further. Its conduction edge passes over up to as many empty levels that are spread over fewer than ten atoms.", "notes_on_the_results": {"why_null": "Most of this design's stacks have no gap, so charge can cross their interfaces and pin the line-up. The mean barriers are left null, as are those of each stack with no gap."}, "run_times": ["r²SCAN and HSE06 on the channel's crystal in our DFT code (8 atoms): 26 s on 16 vCPUs (Intel Xeon).", "melt, quench and vibrations of the glass with PET-MAD, 6 runs (126 atoms): 3,796 to 3,954 s each on 4 vCPUs (AMD EPYC).", "r²SCAN relaxation of the glass in our DFT code, 6 runs (126 atoms): 141 to 302 s each on 16 vCPUs (AMD EPYC).", "levels of the glass in our DFT code, once with HSE06 and twice with dielectric-dependent PBE0, 6 runs (126 atoms): 407 to 602 s each on 16 vCPUs (AMD EPYC).", "melt and quench of the insulator on the channel with PET-MAD, 10 runs (244 atoms): 1,131 to 1,887 s each on 16 vCPUs (AMD EPYC, Intel Xeon).", "r²SCAN relaxation of the stack in our DFT code, 10 runs (244 atoms): 132 to 351 s each on 16 vCPUs (AMD EPYC, Intel Xeon)."]}